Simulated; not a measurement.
{"material": "amorphous SiO₂/largely crystalline HfO₂ with an oxide layer of Ge, at 3.6×10¹⁴ cations/cm²", "family": "thinner and thicker dipole layers between amorphous silica and largely crystalline hafnia", "design": {"dopant": "Ge", "codopant": null, "share": 50, "cations": 4}, "added_cations_1e14_per_cm2": {"Ge": 3.63}, "method": "Learned potentials made this structure. NEP89 quenched the two films, and PET-MAD relaxed them, and then, with every mass set to 25 u, melted the middle of the stack at 5000 K, held it at 3200 K for 4.5 ps, cooled it to 1400 K in 9 ps and then to 100 K, and relaxed it. r²SCAN at 500 eV (PAW, Γ point, dipole correction) then relaxed it for up to 12 steps, towards 0.12 eV/Å. Atoms tagged 0 stayed where the potentials put them, and those tagged 2 moved as one body. The undoped stacks' and crystalline oxides' values were calculated beforehand in the DFT code, with the same PAW files. A threshold shift is the vacuum step of a blank, which is the same stack with a layer of HfO₂, less this stack's. The blank's layer has as many cations as this one. What HSE06 adds to the blank is taken from a blank with eight. No cell was tested for whether bonds still join the silica to the hafnia.", "check_against_measurements": "At this dose the method failed its check. With La, Al and Y, mean shifts from the blank were 0.165 V off, where predicting no shift gives 0.166, though the three came out in the measured order. From the stack with no layer, which wasn't the check's zero, they were 0.05 V off. The measured values were interpolated or scaled from other doses, and the other elements and quantities are unchecked at this one. No measured shift was compared for Ge.", "limits": "There is no silicon channel, gate metal or fixed charge, and the layer was put at the interface by hand. The potentials have no explicit long-range electrostatics. PET-MAD's energies favour large dipoles more than r²SCAN's do, so it probably exaggerates differences between layers. The slab's free faces can set its gap. The melt's height is fixed by an assumed volume for each oxide, which the added thickness mostly repeats.", "note": "This is one small glass. Its step scatters from glass to glass by 0.6 to 1.2 V, depending on the layer, so only the mean of many is a prediction. A state's shares are as the DFT code divides it among the atoms, and another division would give other shares.", "zero_of_the_shifts": "The blank only adds HfO₂ to HfO₂, which should shift nothing, yet its vacuum step lies 0.21 ± 0.05 V from that of the stack with no layer, for an unknown cause. So the zero of these shifts is unsure by about that much, and those from the blank were mostly more negative than the measured ones.", "threshold_shift_of_all_cells_V": {"mean": 0.013, "standard_error": 0.075, "cells": 125, "mean_from_the_stack_with_no_layer": 0.232}, "r2SCAN": {"vacuum_step_hafnia_less_silica_eV": -1.115, "slab_gap_eV": 4.143, "highest_filled_state_shares": {"O": 0.96, "Si": 0.0, "Hf": 0.04, "Ge": 0.0}, "lowest_empty_state_shares": {"O": 0.55, "Si": 0.02, "Hf": 0.28, "Ge": 0.15}, "threshold_shift_V": 0.128, "largest_force_left_eV_per_angstrom": 0.083, "dopants": {"Ge": {"effective_coordination_number": 4.14, "oxygen_bond_angstrom": 1.768, "share_of_its_oxygens_on_Si": 0.07, "share_of_its_oxygens_on_Hf": 0.71}}, "Si_O_Si_bridges": 42, "oxygens_on_one_Si": 12, "O_O_bonds": 0}, "structure_from_the_learned_potentials": {"cell_angstrom": [10.5, 10.5, 28.0], "elements": "O O O O O O Si O O O O Si O Si O O O O O O Si Si O O O Si O O Si Si O O Si O O O Si Si O O O Si O Si O Si O O O O O Si Si Si O O Si Si O Si O Si O Si O O O Si O O O Si O O O Hf O O O Hf Hf Hf O O O Hf Hf O O O O O O O O O O O Hf O O Hf O Hf O Hf O O Hf Hf O O Hf O O Hf Hf Hf O O O O O Hf Hf Hf O O O O O O Hf O O O Hf Hf O O Hf Hf O O Ge O O O Ge O O Ge O O Ge O", "tags": "100011010110110101000100011010111101001101001011100110001101101100100010121122221211212212122221111112212112212121122112222121111212211211122212111111111111", "positions_angstrom": [[7.838, 5.547, 14.722], [0.661, 9.747, 8.261], [6.392, 0.08, 5.996], [7.056, 6.276, 7.886], [9.019, 1.259, 11.917], [6.509, 4.504, 9.74], [3.548, 4.322, 8.508], [0.047, 6.186, 15.074], [1.014, 5.761, 5.638], [2.325, 8.764, 10.326], [2.328, 5.847, 12.42], [2.032, 4.522, 5.937], [9.832, 3.661, 14.795], [6.505, 9.707, 9.982], [0.21, 8.219, 6.143], [8.745, 2.165, 9.552], [8.786, 9.761, 6.986], [3.298, 5.235, 9.849], [6.623, 9.384, 8.41], [3.448, 2.837, 9.155], [7.683, 5.137, 8.817], [3.5, 9.886, 10.407], [4.848, 4.446, 7.538], [6.923, 8.059, 6.061], [3.56, 4.6, 5.285], [10.226, 6.436, 9.62], [7.339, 3.02, 11.674], [0.083, 6.417, 8.049], [0.822, 9.258, 9.848], [8.781, 2.547, 8.01], [7.644, 8.899, 10.821], [0.736, 5.457, 10.381], [9.427, 5.174, 14.426], [2.324, 8.204, 14.503], [0.452, 0.403, 5.883], [0.599, 1.117, 13.484], [10.4, 6.648, 6.439], [6.131, 1.59, 6.563], [10.362, 7.978, 10.108], [6.925, 10.241, 12.844], [1.228, 3.154, 5.488], [7.625, 5.611, 17.766], [7.602, 1.926, 7.123], [0.953, 1.858, 6.449], [9.495, 9.443, 12.807], [5.069, 4.354, 5.932], [8.72, 5.881, 9.837], [4.991, 9.265, 10.375], [6.56, 5.475, 12.246], [2.431, 1.623, 7.058], [10.278, 2.245, 7.503], [10.255, 0.325, 12.328], [7.931, 1.762, 10.877], [3.51, 1.493, 8.251], [5.62, 2.829, 5.612], [5.017, 1.381, 7.717], [7.711, 6.111, 13.157], [6.292, 4.179, 11.319], [8.871, 6.285, 5.953], [2.14, 5.016, 11.028], [0.504, 10.456, 10.915], [7.275, 6.494, 6.294], [2.05, 3.45, 11.504], [7.956, 9.069, 12.419], [2.263, 4.556, 7.549], [8.531, 4.134, 7.878], [6.745, 0.786, 10.326], [10.399, 9.663, 6.815], [6.222, 5.468, 5.539], [3.064, 0.186, 9.06], [4.929, 9.243, 14.284], [7.186, 9.444, 6.875], [4.382, 7.934, 16.846], [3.998, 10.194, 22.703], [3.631, 1.435, 18.848], [9.366, 7.902, 18.582], [9.235, 2.547, 20.701], [7.494, 7.754, 22.657], [7.5, 10.196, 22.705], [5.746, 3.795, 22.285], [4.134, 5.614, 16.957], [7.497, 1.136, 21.18], [2.947, 2.592, 14.148], [7.653, 1.238, 19.004], [3.996, 2.501, 22.652], [1.011, 2.586, 14.888], [4.001, 6.381, 21.179], [9.248, 0.017, 20.891], [1.774, 4.477, 15.478], [3.995, 4.944, 22.711], [0.579, 6.561, 18.938], [2.241, 2.541, 20.7], [0.501, 4.941, 22.715], [9.242, 7.795, 20.7], [5.75, 0.018, 20.888], [7.829, 4.038, 17.921], [5.686, 10.03, 17.674], [7.567, 8.862, 18.606], [2.066, 2.746, 18.568], [9.254, 5.582, 12.828], [9.088, 6.251, 17.234], [5.75, 9.046, 22.277], [5.743, 2.544, 20.697], [2.029, 6.226, 14.308], [7.496, 4.946, 22.715], [9.064, 2.641, 18.579], [4.756, 3.829, 16.125], [0.491, 2.499, 22.656], [9.244, 3.796, 22.29], [5.639, 8.101, 18.584], [5.749, 5.265, 20.895], [2.765, 4.447, 17.964], [7.497, 6.384, 21.185], [2.399, 9.782, 17.251], [4.044, 6.62, 18.96], [2.251, 9.043, 22.278], [0.501, 6.378, 21.182], [0.48, 0.079, 17.471], [1.503, 1.823, 16.663], [2.257, 7.79, 20.693], [7.49, 2.503, 22.658], [4.004, 7.752, 22.651], [9.249, 5.269, 20.903], [2.364, 8.027, 18.56], [3.997, 1.132, 21.178], [0.658, 5.453, 17.129], [4.166, 0.932, 16.164], [3.95, 9.231, 19.114], [0.242, 3.804, 18.204], [0.506, 7.749, 22.649], [6.166, 6.129, 17.231], [2.249, 5.263, 20.892], [9.248, 9.048, 22.283], [0.48, 1.345, 19.065], [0.57, 9.079, 18.867], [0.499, 10.19, 22.708], [7.704, 0.019, 17.371], [3.497, 2.331, 12.189], [4.024, 6.311, 14.941], [2.246, 0.015, 20.889], [0.496, 1.131, 21.182], [2.247, 3.795, 22.285], [9.331, 1.374, 17.036], [5.75, 7.794, 20.693], [4.356, 2.401, 15.289], [9.425, 9.321, 17.015], [7.117, 0.353, 15.528], [7.566, 7.702, 13.172], [3.935, 8.151, 15.159], [7.608, 6.486, 19.147], [3.45, 0.47, 11.607], [6.01, 0.122, 14.256], [2.166, 6.754, 16.889], [4.839, 3.6, 11.636], [3.994, 0.085, 17.764], [5.255, 1.706, 13.874]]}, "structure_after_r2SCAN": {"cell_angstrom": [10.5, 10.5, 28.0], "elements": "O O O O O O Si O O O O Si O Si O O O O O O Si Si O O O Si O O Si Si O O Si O O O Si Si O O O Si O Si O Si O O O O O Si Si Si O O Si Si O Si O Si O Si O O O Si O O O Si O O O Hf O O O Hf Hf Hf O O O Hf Hf O O O O O O O O O O O Hf O O Hf O Hf O Hf O O Hf Hf O O Hf O O Hf Hf Hf O O O O O Hf Hf Hf O O O O O O Hf O O O Hf Hf O O Hf Hf O O Ge O O O Ge O O Ge O O Ge O", "tags": "100011010110110101000100011010111101001101001011100110001101101100100010121122221211212212122221111112212112212121122112222121111212211211122212111111111111", "positions_angstrom": [[7.715, 5.324, 14.649], [0.661, 9.747, 8.261], [6.392, 0.08, 5.996], [7.056, 6.276, 7.886], [8.974, 1.108, 11.894], [6.507, 4.441, 9.698], [3.548, 4.322, 8.508], [-0.087, 5.923, 15.02], [1.014, 5.761, 5.638], [2.323, 8.677, 10.229], [2.233, 5.726, 12.397], [2.032, 4.522, 5.937], [9.705, 3.416, 14.853], [6.486, 9.636, 9.984], [0.21, 8.219, 6.143], [8.736, 2.096, 9.534], [8.786, 9.761, 6.986], [3.293, 5.207, 9.866], [6.623, 9.384, 8.41], [3.448, 2.837, 9.155], [7.683, 5.137, 8.817], [3.482, 9.806, 10.358], [4.848, 4.446, 7.538], [6.923, 8.059, 6.061], [3.56, 4.6, 5.285], [10.223, 6.376, 9.613], [7.364, 2.96, 11.64], [0.083, 6.417, 8.049], [0.815, 9.184, 9.812], [8.781, 2.547, 8.01], [7.613, 8.767, 10.769], [0.709, 5.344, 10.33], [9.294, 4.901, 14.389], [2.278, 7.984, 14.472], [0.452, 0.403, 5.883], [0.533, 0.902, 13.454], [10.4, 6.648, 6.439], [6.131, 1.59, 6.563], [10.36, 7.91, 10.112], [6.9, 10.029, 12.818], [1.228, 3.154, 5.488], [7.468, 5.192, 17.661], [7.602, 1.926, 7.123], [0.953, 1.858, 6.449], [9.472, 9.263, 12.734], [5.069, 4.354, 5.932], [8.708, 5.858, 9.851], [4.97, 9.187, 10.344], [6.456, 5.363, 12.184], [2.431, 1.623, 7.058], [10.278, 2.245, 7.503], [10.203, 0.158, 12.278], [7.925, 1.681, 10.856], [3.51, 1.493, 8.251], [5.62, 2.829, 5.612], [5.017, 1.381, 7.717], [7.648, 5.906, 13.094], [6.258, 4.055, 11.258], [8.871, 6.285, 5.953], [2.106, 4.909, 10.999], [0.489, 10.363, 10.884], [7.275, 6.494, 6.294], [2.048, 3.34, 11.464], [7.935, 8.879, 12.366], [2.263, 4.556, 7.549], [8.531, 4.134, 7.878], [6.72, 0.709, 10.35], [10.399, 9.663, 6.815], [6.222, 5.468, 5.539], [3.064, 0.186, 9.06], [5.0, 8.824, 14.209], [7.186, 9.444, 6.875], [4.259, 7.56, 16.765], [3.855, 9.762, 22.594], [3.5, 1.041, 18.737], [9.211, 7.495, 18.471], [9.091, 2.115, 20.592], [7.351, 7.322, 22.548], [7.357, 9.764, 22.596], [5.602, 3.363, 22.176], [3.976, 5.237, 16.856], [7.354, 0.704, 21.071], [2.842, 2.318, 14.099], [7.518, 0.829, 18.904], [3.852, 2.069, 22.543], [0.91, 2.323, 14.861], [3.857, 5.949, 21.07], [9.104, -0.415, 20.782], [1.676, 4.194, 15.365], [3.851, 4.512, 22.602], [0.438, 6.156, 18.833], [2.097, 2.109, 20.591], [0.357, 4.508, 22.606], [9.099, 7.363, 20.59], [5.606, -0.414, 20.779], [7.67, 3.62, 17.83], [5.558, 9.629, 17.579], [7.428, 8.46, 18.522], [1.927, 2.35, 18.479], [9.159, 5.282, 12.78], [8.935, 5.826, 17.138], [5.606, 8.614, 22.168], [5.6, 2.112, 20.588], [1.874, 6.026, 14.281], [7.352, 4.513, 22.606], [8.928, 2.234, 18.475], [4.657, 3.464, 16.055], [0.347, 2.066, 22.546], [9.101, 3.363, 22.18], [5.502, 7.705, 18.494], [5.606, 4.833, 20.786], [2.586, 4.054, 17.836], [7.354, 5.952, 21.076], [2.263, 9.407, 17.173], [3.893, 6.212, 18.847], [2.108, 8.611, 22.169], [0.358, 5.946, 21.074], [0.34, -0.322, 17.354], [1.386, 1.463, 16.582], [2.113, 7.358, 20.584], [7.346, 2.07, 22.549], [3.861, 7.319, 22.542], [9.105, 4.836, 20.794], [2.223, 7.642, 18.467], [3.854, 0.7, 21.068], [0.523, 5.055, 17.052], [4.035, 0.533, 16.042], [3.813, 8.832, 19.025], [0.092, 3.403, 18.114], [0.362, 7.317, 22.54], [6.022, 5.732, 17.128], [2.105, 4.831, 20.784], [9.105, 8.615, 22.174], [0.342, 0.93, 18.957], [0.416, 8.673, 18.75], [0.355, 9.758, 22.599], [7.568, -0.374, 17.285], [3.461, 2.179, 12.16], [3.892, 5.98, 14.852], [2.102, -0.417, 20.78], [0.353, 0.698, 21.073], [2.103, 3.362, 22.176], [9.207, 0.983, 16.938], [5.606, 7.361, 20.584], [4.236, 2.041, 15.233], [9.275, 8.918, 16.91], [6.966, 0.146, 15.491], [7.604, 7.5, 13.114], [3.904, 7.815, 15.069], [7.466, 6.065, 19.041], [3.387, 0.319, 11.609], [5.909, -0.17, 14.195], [2.018, 6.391, 16.78], [4.84, 3.397, 11.578], [3.864, -0.312, 17.661], [5.13, 1.398, 13.796]]}, "run_times": ["melt and quench of 2 cells with the learned potential PET-MAD, 64 runs (156 atoms): 2,518 to 5,607 s each on 4 vCPUs (AMD EPYC, Intel Xeon).", "r²SCAN relaxation, 128 runs (156 atoms): 89 to 1,239 s each on 16 vCPUs (AMD EPYC, Intel Xeon).", "HSE06 single point, 3 runs (156 atoms): 444 to 1,556 s each on 16 vCPUs (AMD EPYC, Intel Xeon)."]}